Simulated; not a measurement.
{"formula": "Na2CaThF8", "space_group": "I-4m2", "property": "orbital make-up of the electronic states", "method": {"name": "r²SCAN, with Löwdin's projections of the states", "program": "our DFT code", "known_error": "In our tests on 61 crystals, our DFT code and VASP agreed within 0.05 eV on a centre and 1 point on a share nine times in ten, but another choice of orbitals often changes a share by 10 to 60% of itself, and typically moves a centre by 0.1 eV, or by 0.3 for an early metal's d and 0.7 for a metal's p."}, "notes": ["Our DFT code projects the states on free atoms' orbitals, made orthogonal by Löwdin's method, and our own script averages over energy, so counts and shares are approximate.", "A shell's centre is the mean energy of the middle 80% of its filled states, over all its element's atoms, and its marks are the means around their 10% and 90% points. Its count includes its share of the bonds, so a formally empty shell has one too.", "What a shell has below the lowest energy that is counted, as in the 2s bands of N, O and F, is left out, so its count can be short.", "Energies are from the valence-band top, and states are counted down to −12 eV. A shell may have gaps between its marks, so its centre is a mean and needn't be a level. Weight in a distant band can pull a mark far out, and the centre too.", "The shares of the highest filled and the lowest empty state are means over any states that are degenerate with them. Those within 0.3 eV can differ, since a flatter band nearby can outweigh that state.", "In reality the 5f states of Th are much changed by spin–orbit coupling and by correlation, which are left out, so their figures are only a rough guide.", "The rest of the states lies in shells that aren't named, such as most elements' outer s, or in no orbital, as between the atoms. Most metals' empty p shells aren't projected on, so their neighbours' counts and shares take in part of that weight.", "The empty d shell of Ca is projected on for the shares, and not for the counts.", "The d shells of Ca and Th are wide enough to take in part of the neighbours' states, so their weight in the filled states can be too high.", "The f shell of Th is empty in the free atom, so its count is mixed in from other states, and its weight in the filled states depends much on the projection.", "r²SCAN puts the empty f levels of Th too low, so their share of the lowest empty states can be too high.", "These states are calculated without spin–orbit coupling, which would split Th 5f and Th 6d.", "The remaining notes are on the crystal's structure and ground state.", "The gap of a halide in r²SCAN is typically 25 to 35% too narrow, by our tests."], "structure": {"cell": {"a": 5.511, "c": 10.996}, "sites": [["Na", "2a", 0, 0, 0], ["Na", "2c", 0, 0.5, 0.25], ["Ca", "2b", 0, 0, 0.5], ["Th", "2d", 0, 0.5, 0.75], ["F", "16j", 0.2377, 0.2523, 0.6264]], "relaxed_in": "r²SCAN", "starting_structure": "a calculated one from the Alexandria database"}, "values": {"filled_shells": {"Th 6d": {"electrons_per_atom": 1.1, "centre_eV": -2.29, "lower_mark_eV": -2.6, "upper_mark_eV": -1.6}, "Th 5f": {"electrons_per_atom": 0.6, "centre_eV": -1.28, "lower_mark_eV": -2.1, "upper_mark_eV": -0.4}, "F 2p": {"electrons_per_atom": 5.6, "centre_eV": -1.23, "lower_mark_eV": -2.4, "upper_mark_eV": -0.3}}, "shares_within_0.3_eV_of_the_valence_band_top_percent": {"F 2p": 97, "Th 5f": 1, "the rest": 2}, "shares_within_0.3_eV_of_the_conduction_band_bottom_percent": {"Th 5f": 93, "F 2p": 4, "Ca 3d": 1, "Th 6d": 1, "the rest": 2}, "shares_of_the_highest_filled_state_percent": {"F 2p": 100}, "shares_of_the_lowest_empty_state_percent": {"Th 5f": 86, "Ca 3d": 8, "F 2p": 4, "the rest": 2}}, "ground_state": {"method": "r²SCAN", "program": "our DFT code", "energy_above_hull_meV_per_atom": 6, "magnetic_order": "none"}, "repeats": [{"of": "the analysis of the shells", "report": ["Our own script projected VASP's r²SCAN states of our DFT code's structure on free atoms' orbitals, made orthogonal by Löwdin's method, so counts and shares are approximate.", "Filled states per atom, of the shells that this analysis covers, with their centre, and in brackets their mean energies around the 10% and the 90% mark: Th 6d, 1.1 electrons at −2.29 eV (−2.61 to −1.63); Th 5f, 0.6 electrons at −1.28 eV (−2.05 to −0.39); F 2p, 5.6 electrons at −1.23 eV (−2.36 to −0.32).", "Energies are from the valence-band top, and states are counted down to −12 eV. A shell may have gaps between its marks, and a little weight in a distant band can pull either one far out. The d shell of Th is wide enough to take in part of its neighbours' states, so its count can be too high. The f shell of Th is empty in the free atom, so what is counted in it is mixed in from other states, and depends much on the projection."]}, {"of": "the analysis of the band edges", "report": ["Our own script projected VASP's r²SCAN states of our DFT code's structure on free atoms' orbitals, made orthogonal by Löwdin's method, so counts and shares are approximate.", "States within 0.3 eV of the valence-band top: 97% F 2p and 1% Th 5f. The highest filled state itself is 100% F 2p.", "States within 0.3 eV of the conduction-band bottom: 93% Th 5f, 4% F 2p, 1% Ca 3d and 1% Th 6d. The lowest empty state itself is 86% Th 5f, 8% Ca 3d and 4% F 2p. r²SCAN puts the empty f levels of Th too low, so their share near this edge can be too high.", "The analysis covers only Ca 3d, Th 6d, Th 5f and F 2p, so any other shell, such as the s of Na, Ca and Th, counts among the other orbitals, however large its part.", "In reality the 5f states of Th are much changed by spin–orbit coupling and by correlation, which are left out, so their figures are only a rough guide."]}], "run_times": {"this_property": ["Our DFT code, r²SCAN single point with density of states, 2 runs (12 atoms, 5×5×5 k-mesh, 11×11×11 k-mesh for the density of states): 23 to 26 s each on 16 vCPUs (Intel Xeon).", "Of these, the runs added for the analysis of the shells (methods run: r²SCAN) used 6.9 vCPU-minutes.", "Of these, the runs added for the analysis of the band edges (methods run: r²SCAN) used 6.1 vCPU-minutes.", "A calculation may also rest on runs that weren't added for it."]}}